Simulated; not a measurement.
{"step": "CH2C(CH)O* → CH2CO* + CH*", "face": "Ir(111)", "about": "Part of a network of reactions for the thermal atomic layer deposition of Ir on itself. The slab was cut from the crystal at rev-vdW-DF2's lattice (a = 3.859 Å), and is 11.1 Å thick, with its lowest 67% of atoms held. In rev-vdW-DF2's tests of this slab with Cl, CO and an adatom, a finer k-mesh than the energies' moved an energy of adsorption by up to 0.02 eV (1.0%), a wider cell (where the site was the same) by 0.05 eV (2.3%), and more held layers by 0.06 eV (2.9%), where the percentages are of those energies' mean size.", "method": "Plane-wave PAW DFT in our DFT code. rev-vdW-DF2 made the structures and vibrations, from starts that learned potentials proposed, and r²SCAN+rVV10, optB88-vdW and RPBE are single points on those structures. optB88-vdW is close kin to rev-vdW-DF2, so their agreement shows little, and RPBE has no dispersion, so it binds large fragments too weakly. A star marks what is adsorbed. Each fragment is alone in its cell on a clean face, where a film that grows is crowded and rough. Energies are electronic, with no zero-point energy unless they say so. The slab is Ir96, with its lowest 64 atoms held, in a cell of 1.03 nm² by 27.5 Å, with a dipole correction. Its k-mesh is 2×2 shifted for structures and 3×3 shifted for energies, which are extrapolated from a Gaussian smearing of 0.2 eV. Each energy had a search for lower electronic states. rev-vdW-DF2's also tested for a magnet, and the other methods have spin only where it found one. Wavenumbers are with the slab held still, so by the reduced mass the stretch of a bond to one of its atoms is too low, by up to about half where that atom is much the lighter. Reactants and products are each at their lowest found, and apart, from runs that aren't among those timed here. Atoms count as bonded within 1.22 times the sum of their covalent radii plus 0.1 Å, and hollows of different stacking aren't told apart.", "search": "The learned potential PET-MAD began 18 scans and 40 guesses with the bonds half made, and refined the lowest, which it also tried at 24 other places. Another learned potential climbed from 32 copies of the lowest tops. DFT tried 3 of the lowest paths, and a lower one may exist. Moves between sites and conformers are taken to be faster than the step. One calculator jumped between all these structures, which is the likely cause of any warning on its trajectory's energy.", "known_errors": ["Against 15 barriers of small molecules on Ru, Rh, Ir and NiAl, derived from measurements (three are those of functionals that match molecular beams, one of them RPBE), the mean absolute error was 0.41 eV (46% of the mean size) in rev-vdW-DF2, 0.50 (55%) in r²SCAN+rVV10, 0.35 (39%) in optB88-vdW and 0.16 (18%) in RPBE. On average rev-vdW-DF2 put the 7 from the gas 0.56 eV (77%) too low, the 5 splittings on the surface 0.29 eV (31%) too low and the 3 recombinations 0.28 eV (22%) too high. In rev-vdW-DF2, 29 differences between them of over 0.2 eV (0.87 on average) were 58% off, and 86% had the right sign. So rev-vdW-DF2 missed our pass mark (0.2 eV and 25%, with differences under 50% off and 85% right in sign). RPBE met it. Trends between faces are barely tested. No measured case had a halogen, a precursor or a large ligand, or was on Mo or a silicide.", "A random 162 steps were searched again on PET-MAD alone, about three times as hard and from another seed. In rev-vdW-DF2 its top was over 0.1 eV lower (about 14% of a typical barrier) in 24, and that much higher in 11. Only 10 of the lower ones were converged saddles that lead to the products, and those were at most 0.5 eV lower.", "As a test of the program alone, VASP made r²SCAN+rVV10 single points on the same structures for 1099 steps of smaller fragments without spin. Its barriers differed from our DFT code's by a mean 0.004 eV (0.6% of their mean size), and by at most 0.03."], "outcome": "The top is a saddle that was converged on DFT's forces, with a negative curvature along its mode. DFT relaxations from its two sides gave the structures before and after it. Those could stop at 0.05 eV/Å, so either may be a shelf and no true minimum.", "top_above_the_reactants_eV": {"rev-vdW-DF2": 0.41, "r²SCAN+rVV10": 0.41, "optB88-vdW": 0.47, "RPBE": 0.5, "range": "0.09 eV, 20% of their mean size (0.06 eV without RPBE)"}, "reaction_energy_eV": {"rev-vdW-DF2": -0.79, "r²SCAN+rVV10": -0.99, "optB88-vdW": -0.68, "RPBE": -0.53, "range": "0.46 eV, 62% of their mean size (0.31 eV without RPBE)", "signs": "agree"}, "rates": {"about": "By transition-state theory, at kT/h over the highest in free energy of the top and the two sides, with no tunnelling, diffusion or count of equivalent paths. Where two fragments meet, a constant is per site, and is to be multiplied by both coverages. The adsorbate's atoms vibrate harmonically on a rigid slab, with imaginary modes and those under 50 cm⁻¹ raised to that, which understates the entropy of what is loosely bound.", "°C": [200, 300, 400], "forward": {"rev-vdW-DF2_zero_point_change_to_the_top_eV": -0.07, "rev-vdW-DF2_prefactor_over_the_top_at_300_°C_per_s": "3.9e+12", "log10_rate_constant_per_s": {"rev-vdW-DF2": [8.9, 9.6, 10.1], "r²SCAN+rVV10": [8.9, 9.6, 10.1], "optB88-vdW": [8.3, 9.1, 9.7], "RPBE": [8.0, 8.9, 9.5], "range": [0.9, 0.7, 0.6], "range_without_RPBE": [0.6, 0.5, 0.4]}}, "backward": {"rev-vdW-DF2_zero_point_change_to_the_top_eV": -0.03, "rev-vdW-DF2_prefactor_over_the_top_at_300_°C_per_s": "2.3e+13", "log10_rate_constant_per_s": {"rev-vdW-DF2": [0.9, 3.1, 4.7], "r²SCAN+rVV10": [-1.3, 1.3, 3.2], "optB88-vdW": [1.4, 3.5, 5.0], "RPBE": [2.7, 4.6, 6.0], "range": [4.0, 3.3, 2.8], "range_without_RPBE": [2.7, 2.2, 1.8]}}}, "in_rev-vdW-DF2": {"apart": {"CH2C(CH)O*": "C to 2 Ir; C to 1 Ir", "CH2CO*": "C to 1 Ir; C to 3 Ir; O to 1 Ir", "CH*": "C to 3 Ir"}, "along_the_path": {"before": {"eV_against_the_top_on_the_structures_mesh": -0.41, "parting_C1–C3_Å": 1.51, "bonded": "C to 2 Ir; C to 1 Ir"}, "top": {"eV_against_the_top_on_the_structures_mesh": 0.0, "parting_C1–C3_Å": 1.8, "bonded": "C to 3 Ir; C to 1 Ir (×2)"}, "after": {"eV_against_the_top_on_the_structures_mesh": -0.83, "parting_C1–C3_Å": 2.63, "bonded": "C to 3 Ir; C to 1 Ir (×2)"}}, "at_the_top": {"bonds_to_the_slab_Å": {"C1–Ir(s)": [2.01, 2.12, 2.17], "C3–Ir(s)": [2.33], "C4–Ir(s)": [2.12]}, "own_bonds_Å": {"C1–H2": 1.1, "C1–C3": 1.8, "C3–C4": 1.5, "C4–H5": 1.1, "C4–H6": 1.1, "C3–O7": 1.21}, "bader_charge_e": -0.44, "bader_charges_e": {"C1": -0.45, "H2": 0.13, "C3": 0.93, "C4": -0.1, "H5": 0.06, "H6": 0.05, "O7": -1.06}, "work_function_eV": {"clean": 5.75, "with_it": 5.63}, "d_band_centre_of_the_bonded_atoms_when_clean_eV": -2.13, "largest_move_of_a_slab_atom_Å": 0.12, "wavenumbers_cm-1": "442i 116 129 176 290 391 415 447 591 602 641 682 885 946 1032 1065 1355 1674 2949 2949 3014", "structure_Å": "C1 0.00 0.00 1.43; H2 0.14 -0.63 2.33; C3 -0.92 1.29 2.29; C4 -0.23 2.61 2.16; H5 0.79 2.55 2.57; H6 -0.81 3.36 2.72; O7 -1.70 0.93 3.14; Ir(s) 1.32 0.67 0.08; Ir(s) -0.10 -1.67 0.06; Ir(s) -1.50 0.71 0.11; Ir(s) -0.10 3.08 0.11"}}, "run_times": ["a search for a fragment's poses with the learned potential PET-MAD (103 atoms): 769 s on 16 vCPUs (AMD EPYC).", "a search for a step's saddles with the learned potential PET-MAD (103 atoms): 1,294 s on 16 vCPUs (AMD EPYC).", "rev-vdW-DF2 search for a saddle and its ends in our DFT code, with the learned potential PET-MAD choosing the steps, 2 runs (103 atoms): 927 to 1,187 s each on 16 vCPUs (AMD EPYC).", "rev-vdW-DF2 relaxation of a slab in our DFT code (96 atoms): 58 s on 16 vCPUs (AMD EPYC).", "rev-vdW-DF2 single point on a slab in our DFT code, with a search for lower electronic states, 3 runs (96 to 103 atoms): 30 to 728 s each on 16 vCPUs (AMD EPYC).", "r²SCAN+rVV10 single point on a slab in our DFT code, with a search for lower electronic states, 2 runs (96 to 103 atoms): 206 to 383 s each on 16 vCPUs (AMD EPYC).", "optB88-vdW single point on a slab in our DFT code, with a search for lower electronic states, 2 runs (96 to 103 atoms): 52 to 101 s each on 16 vCPUs (AMD EPYC).", "RPBE single point on a slab in our DFT code, with a search for lower electronic states, 2 runs (96 to 103 atoms): 39 to 90 s each on 16 vCPUs (AMD EPYC).", "searches for saddles and their ends with a learned potential, and not DFT (103 atoms): 12 s on one shared H100.", "rev-vdW-DF2 force constants of an adsorbate by finite differences in our DFT code, 2 runs (103 atoms): 769 to 1,040 s each on 16 vCPUs (AMD EPYC)."]}